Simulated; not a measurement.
{"formula": "MnPt0.75Rh0.25", "space_group": "P4/mmm", "property": "random alloy", "of": {"alloy": "MnPt1-xRhx", "x": 0.25}, "method": {"name": "r²SCAN on a special quasirandom cell of 64 atoms, at 0 K and without the entropy of mixing", "program": "The DFT code, and icet 4.0 for the arrangement", "known_error": "We have no test on such alloys, and in our tests on eight alloys of two metals, the mixing energy missed the measured or fitted one by 17 meV per atom on average, and by 48 in Cu–Au."}, "notes": ["In our tests on small cells of metals, the k-points left errors of up to 4 meV per atom in the mixing energy. That couldn't be checked here, and the error may be larger.", "The cell's spins were started in the antiferromagnetic order that was found for MnPt. No other start was tried, so a lower state may exist, and a real alloy's spins may be disordered. The mixing energy is taken from each end member's own lowest state, which for MnRh is antiferromagnetic.", "In our tests on metals, r²SCAN made strong magnets' moments 14% too large on average, and gave moments to many that have no magnetic order, which can also shift a mixing energy.", "The distances are means over each shared site's 12 nearest atoms.", "The formation energy is relative to antiferromagnetic δ-Mn (lower in r²SCAN than its usual form), fcc Pt and fcc Rh."], "structure": {"cell": {"a": 2.811, "c": 3.662}, "sites": [["Mn", "1a", 0, 0, 0], [{"Pt": 0.75, "Rh": 0.25}, "1d", 0.5, 0.5, 0.5]], "relaxed_in": "r²SCAN", "starting_structure": "one between the relaxed MnPt and MnRh, both begun in the structure of MnPt, which is a measured one from the Crystallography Open Database"}, "values": {"mixing_energy_meV_per_atom": -11.3, "interaction_parameter_eV_per_shared_site": -0.12, "formation_energy_eV_per_atom": -0.686, "net_spin_moment_μB_per_atom": 0.0, "mean_sizes_of_spin_moments_in_atomic_spheres_μB": {"Mn": 3.98}, "density_g_per_cm3": 13.02, "volume_Å3_per_atom": 14.47, "volume_above_vegards_law_percent": -0.7, "mean_nearest_neighbour_distances_Å": {"Mn–Pt": 2.71, "Mn–Rh": 2.69, "Pt–Pt": 2.82, "Pt–Rh": 2.81, "Rh–Rh": 2.8}}, "ground_state": {"method": "r²SCAN", "program": "dft", "energy_above_hull_meV_per_atom": 0}, "notes_on_the_results": {"notes": ["MnRh relaxes far from this structure, into space group Pm-3m, and the mixing energy and Vegard's law are taken from that form.", "Among measured and predicted phases the hull is of MnPt (P4/mmm) and Mn4Rh3Pt (R-3m), and lies 4 meV per atom below those end members. The alloy lies below that hull.", "MnPt has no spin on some or all of the sites of Rh, whose spins were started all parallel, which needn't be their own order.", "The structure is the supercell's average, in MnPt's symmetry, and the atoms lie up to 0.04 Å from its sites. A learned potential took the relaxation's first steps, and DFT finished it."]}, "run_times": {"this_property": ["r²SCAN single point, 21 runs (spin-polarised): from 4 s (2 atoms, 2,592 k-points, light settings) to 34 s (8 atoms, 648 k-points, light settings) on 4 vCPUs, summing to 3.8 min.", "r²SCAN relaxation, 3 runs (spin-polarised): from 22 s (4 atoms, 640 k-points, 5 steps) to 32 s (2 atoms, 2,880 k-points, 6 steps) on 4 vCPUs (Intel Xeon), summing to 83 s.", "r²SCAN relaxation, 2 runs (spin-polarised): 7 s (4 atoms, 600 k-points, 7 steps) and 8 s (2 atoms, 6,656 k-points, 4 steps) on 16 vCPUs.", "r²SCAN single point (2 atoms, 2,420 k-points, spin-polarised, light settings): 5 s on 4 vCPUs (AMD EPYC 9R45).", "r²SCAN single point with band energies (4 atoms, 3,528 k-points, bands at 328 k-points, spin-polarised): 40 s on 4 vCPUs (Intel Xeon Platinum 8488C).", "r²SCAN single point with density of states (4 atoms, 2,304 k-points, spin-polarised): 5 s on 16 vCPUs (AMD EPYC).", "r²SCAN+SOC single point with density of states (4 atoms, 2,304 k-points): 11 s on one H100 GPU.", "The learned potential PET-OMat, first guess at the structure, which DFT may not use (2 atoms): 8 s on 4 vCPUs (Intel Xeon).", "r²SCAN single point, 15 runs (spin-polarised): from 6 s (2 atoms, 320 k-points) to 56 s (4 atoms, 1,920 k-points) on 4 vCPUs, summing to 3.1 min.", "r²SCAN single point, 2 runs (spin-polarised): 11 s (8 atoms, 768 k-points, light settings) and 6.2 min (64 atoms, 120 k-points) on 16 vCPUs (AMD EPYC).", "r²SCAN relaxation, 3 runs (2 atoms, spin-polarised): from 13 s (1,134 k-points, 8 steps) to 26 s (3,168 k-points, 7 steps) on 4 vCPUs, summing to 52 s.", "r²SCAN relaxation, 9 runs (spin-polarised): from 9 s (4 atoms, 700 k-points, 4 steps) to 7.2 min (64 atoms, 4×4×4 k-mesh, 7 steps) on 16 vCPUs, summing to 9.8 min.", "r²SCAN single point with band energies (8 atoms, 2,048 k-points, bands at 213 k-points, spin-polarised): 28 s on 16 vCPUs (AMD EPYC).", "The learned potential PET-OMat, relaxations of the shaken end members, with the choice of their supercell (64 atoms): 14 s on 4 vCPUs (Intel Xeon).", "icet and the learned potential PET-OMat, search for a special quasirandom structure, and its relaxation to start DFT from (64 atoms): 70 s on 4 vCPUs (Intel Xeon).", "Together these used 5.3 vCPU-hours and 11 s of an H100.", "Of these, the runs added for a random alloy's supercell (methods run: r²SCAN, a learned potential) used 5.3 vCPU-hours.", "A calculation may also rest on runs that weren't added for it.", "Its runs, timed or not, include those on its pure end members."]}}